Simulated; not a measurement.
{"formula": "Rb3K4AgCl8", "space_group": "C2/m", "property": "effective masses", "method": {"name": "r²SCAN+rVV10 without spin–orbit coupling or phonons, as the bare bands' conductivity masses, averaged over each edge's carriers at 300 K", "program": "The DFT code and BoltzTraP2 26.3.1", "known_error": "We have no test on bands as narrow as its holes', whose masses depend strongly on the functional, and whose real carriers often hop as small polarons, while in our tests the electrons' masses of 12 semiconductors were 8% off HSE06's."}, "notes": ["A carrier's mass is the harmonic mean over directions.", "The distance to the next band is the least at one k-point, among the states within 0.1 eV of the edge.", "Values are capped at 50 mₑ. A heavier mass is only rough, and the interpolation's noise can make it far too light.", "The calculated cell is nearly 4 copies of a smaller one. That folds the bands, so the next band can be the same one, brought from another wavevector.", "The remaining notes are on the crystal's structure and ground state.", "r²SCAN+rVV10 puts Cu's and Ag's filled d levels too high, so such a compound's gap is typically 1 to 2 eV too narrow, and can close."], "values": {"electron_mass_mₑ": 0.51, "electron_masses_by_direction_mₑ": {"at 7° from c": 0.49, "along b": 0.5, "at 7° from the normal to the bc plane": 0.56}, "electron_density_of_states_mass_mₑ": 0.5, "effective_density_of_conduction_states_at_300_K_per_cm3": 9e+18, "distance_to_the_next_conduction_band_eV": 1.81, "hole_mass_mₑ": 15, "hole_masses_by_direction_mₑ": {"along c": 7.2, "along b": 17, "normal to the bc plane": "over 50"}, "hole_density_of_states_mass_mₑ": 15, "effective_density_of_valence_states_at_300_K_per_cm3": 1.5e+21, "distance_to_the_next_valence_band_eV": 0.28}, "structure": {"cell": {"a": 15.325, "b": 8.85, "c": 8.817, "beta": 124.77}, "sites": [["Rb", "2a", 0, 0, 0], ["Rb", "4e", 0.25, 0.25, 0], ["K", "2c", 0, 0, 0.5], ["K", "2d", 0, 0.5, 0.5], ["K", "4f", 0.25, 0.25, 0.5], ["Ag", "2b", 0, 0.5, 0], ["Cl", "4i", 0.2483, 0, 0.7389], ["Cl", "4i", 0.255, 0, 0.265], ["Cl", "8j", 0.0045, 0.2753, 0.2379]], "relaxed_in": "r²SCAN+rVV10", "starting_structure": "a calculated one from the Alexandria database"}, "ground_state": {"method": "r²SCAN+rVV10", "program": "dft", "energy_above_hull_meV_per_atom": 43, "magnetic_order": "none"}, "notes_on_the_results": {"notes": ["Holes: 7.16 mₑ along c, 17.1 along b and 490 normal to the bc plane, with a harmonic mean of 15.0. Their density-of-states mass, with all bands and valleys, is 15.5 mₑ. At the edge's own wavevector, the next band lies 0.56 eV lower. Among the states within 0.1 eV of the edge, that vertical distance falls to about 0.28 eV."]}, "run_times": {"this_property": ["r²SCAN+rVV10 single point with band energies, 5 runs (16 atoms, 24 k-points): from 13 s (bands at 37 k-points) to 64 s (bands at 320 k-points) on 16 vCPUs (Intel Xeon), summing to 3.1 min.", "BoltzTraP2, band interpolation and Boltzmann transport (16 atoms, 3 bands, 360 irreducible k-points): 4 s on 4 vCPUs (AMD EPYC).", "Together these used 50 vCPU-minutes."]}}